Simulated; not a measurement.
{"formula": "Y2ZnIn3", "space_group": "Fmmm", "property": "Bader charges", "method": {"name": "r²SCAN, with Bader's analysis of the density", "program": "our DFT code", "known_error": "In our tests on over 100 crystals, our DFT code's and VASP's mean charges of an element differed by 0.01 e in the median, and by about 0.3 e at most, in perchlorates, where our DFT code's match a calculation with all the electrons."}, "notes": ["A Bader charge is not an oxidation state: in a salt it's usually smaller, and in an alloy it also counts how the atoms share the space.", "Our own script averages the atoms' charges, and gives any maximum of the density on a bond between two like atoms of a non-metal or metalloid to those atoms.", "Electrons between the atoms, as in an electride, count as an atom's unless the density has a maximum there."], "structure": {"cell": {"a": 7.282, "b": 9.525, "c": 16.504}, "sites": [["Y", "8f", 0.25, 0.25, 0.25], ["Y", "8g", 0.2503, 0, 0], ["Zn", "8i", 0, 0, 0.167], ["In", "8i", 0, 0, 0.3279], ["In", "16m", 0, 0.2425, 0.086]], "relaxed_in": "r²SCAN", "starting_structure": "a calculated one from the Alexandria database"}, "values": {"mean_charges_e": {"Y": 1.47, "Zn": -0.51, "In": -0.81}, "mean_basin_volumes_Å3": {"Y": 18.0, "Zn": 21.3, "In": 28.6}}, "ground_state": {"method": "r²SCAN", "program": "our DFT code", "energy_above_hull_meV_per_atom": 43, "magnetic_order": "none"}, "run_times": {"this_property": ["Our DFT code, r²SCAN single point with Bader charges (12 atoms, 320 k-points): 7 s on 16 vCPUs (AMD EPYC)."]}}